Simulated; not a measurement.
{"formula": "MoRhIr6", "space_group": "P-6m2", "property": "Mössbauer parameters", "of": {"nucleus": "193Ir"}, "method": {"name": "r²SCAN", "program": "dft", "known_error": "These runs use's own PAW data, which differ from the ground state's."}, "notes": ["Spin–orbit coupling is left out, which can move the gradients at and beside Ir. In our tests it moved some heavy elements' by next to nothing, and Bi's in Bi₂Se₃ by over half.", "The line was fitted to shifts from −2.26 to +0.26 mm/s, so one outside that range may be further off."], "structure": {"cell": {"a": 5.489, "c": 4.375}, "sites": [["Mo", "1a", 0, 0, 0], ["Rh", "1d", "1/3", "2/3", 0.5], ["Ir", "3j", 0.4989, 0.5011, 0], ["Ir", "3k", 0.8315, 0.1685, 0.5]], "relaxed_in": "r²SCAN", "starting_structure": "a calculated one from the Alexandria database"}, "values": {"sites": {"Ir1": {"isomer_shift_mm_per_s": 0.34, "quadrupole_splitting_mm_per_s": -0.5, "Vzz_1e21_V_per_m2": -3.15, "asymmetry": 0.34, "Vzz_axis": "at right angles to c (towards a neighbouring Mo)"}, "Ir2": {"isomer_shift_mm_per_s": 0.3, "quadrupole_splitting_mm_per_s": -0.75, "Vzz_1e21_V_per_m2": -4.87, "asymmetry": 0.04, "Vzz_axis": "along c"}}, "mean_isomer_shift_mm_per_s": 0.32}, "ground_state": {"method": "r²SCAN", "program": "dft", "energy_above_hull_meV_per_atom": 53, "magnetic_order": "none"}, "notes_on_the_results": {"notes": ["The parameters are for atoms at rest. Velocities are for the γ ray of 73 keV. The splitting has the sign of eQVzz, for the ground level's tabulated quadrupole moment Q of +751 mb (Stone, IAEA, INDC(NDS)-0833, 2021). A site's number counts its element's sites in the structure's order.", "By Löwdin's projections in the DFT code, Ir1's d orbitals hold 7.86 electrons, and dxy + dx²−y² − (dxz + dyz)/2 − dz² is −0.03, with z along the axis of Vzz; Ir2's d orbitals hold 7.85 electrons, and dxy + dx²−y² − (dxz + dyz)/2 − dz² is +0.04, with z along the axis of Vzz. These counts move charge from anions to cations, so they compare only between sites with like neighbours, and to about 0.03 electron. A positive imbalance makes Vzz more positive, but uneven p orbitals, which aren't counted, often outweigh it.", "The isomer shift is against Ir metal, from the density at the nucleus by a straight line that is fitted to the measured shifts of 7 sites. So few sites make the known error itself unsure, and five of them are complex ions, which we calculated in salts of our own choice."]}, "run_times": {"this_property": ["r²SCAN single point with electric field gradients (8 atoms, 4,275 k-points): 2.7 min on 4 vCPUs (Intel Xeon).", "r²SCAN single point with electric field gradients on a coarser k-mesh as a check (8 atoms, 2,160 k-points): 36 s on 4 vCPUs (Intel Xeon).", "r²SCAN single point (8 atoms, 891 k-points): 58 s on 4 vCPUs (Intel Xeon).", "Together these used 17 vCPU-minutes."]}}